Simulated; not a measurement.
{"formula": "NaAu2PSe4", "space_group": "I222", "property": "relaxed structure and formation energy", "method": {"name": "r²SCAN+rVV10", "program": "our DFT code", "known_error": "On layered crystals in our tests, it missed measured formation enthalpies by 0.08 eV per atom and volumes by 1.9% on average. Its competing phases and elements may have used any of our builds. Put on one zero, their energies agreed within 0.13 meV per atom in nine of ten, but about one magnetic run in fifty ended in another state."}, "notes": ["A learned potential took the relaxation's first steps, and DFT finished it. No distortion of lower symmetry was looked for, except any that an order of spins or orbitals brings, so the crystal may be unstable against one.", "The values with spin–orbit coupling rest on a further run, with no atom moved. All the others leave it out. In our tests on six compounds, our DFT code and VASP differed by 0.01 eV per atom on average in the coupling's effect on the formation energy.", "The hull is built from a list of measured and predicted phases of these elements, in the same method. Most of those were relaxed by a learned potential and then loosely by DFT, which in a few left the potential's cell as it was.", "In our tests the cohesive energies of 22 transition metals missed by 0.4 eV per atom on average, and a compound carries its elements' errors in proportion.", "The formation energy is relative to bcc Na, fcc Au, black P (measured enthalpies usually start from red P or else from white P, which lies higher) and trigonal Se.", "Our list of phases has no other structure of this formula, so none was compared.", "The gap in r²SCAN+rVV10 is typically 20 to 30% too narrow, by our tests."], "values": {"formation_energy_eV_per_atom": -0.314, "energy_above_hull_meV_per_atom": 58, "cohesive_energy_eV_per_atom": 3.2, "band_gap_eV": 1.11, "gap_is_direct": true, "least_direct_gap_eV": 1.11, "density_g_per_cm3": 6.3, "volume_Å3_per_atom": 25.14, "magnetic_order": "none", "formation_energy_with_spin_orbit_eV_per_atom": -0.3, "band_gap_with_spin_orbit_eV": 1.06, "least_direct_gap_with_spin_orbit_eV": 1.06, "dimensions_of_bonding": 2, "is_polar": false, "nearest_neighbours_Å": {"P–Se": 2.24, "Au–Se": 2.44, "Na–Se": 2.91}, "neighbours": {"Na": "4 Se at 2.91 Å [NaSe₄, with angles of 79, 123 and 130°]", "Au": "4 Se (2 at 2.44 and 2 at 3.39 Å, the nearest two 169° apart) and 1 Au at 3.02 Å [AuSe₄, with angles of 78, 104, 155 and 169°; 2 more Se at 3.68 Å]", "P": "4 Se at 2.24 Å", "Se": "1 P at 2.24 Å, 2 Au at 2.44 and 3.39 Å and 1 Na at 2.91 Å"}, "shortest_distances_of_other_pairs_Å": {"Au–P": 3.54, "Na–Au": 3.78}, "lowest_mixture_of_other_formulas": [{"formula": "AuSe", "space_group": "C2/m", "share_of_atoms": 0.455, "formation_energy_eV_per_atom": -0.088, "structure_is_from": "the Materials Project"}, {"formula": "NaPSe3", "space_group": "P3_121", "share_of_atoms": 0.284, "formation_energy_eV_per_atom": -0.534, "structure_is_by_analogy": true}, {"formula": "Na4P2Se6", "space_group": "C2/m", "share_of_atoms": 0.204, "formation_energy_eV_per_atom": -0.842, "structure_is_by_analogy": true}, {"formula": "Au2P3", "space_group": "C2/m", "share_of_atoms": 0.057, "formation_energy_eV_per_atom": -0.143, "structure_is_from": "the Materials Project"}], "energy_above_that_mixture_meV_per_atom": 58}, "structure": {"cell": {"a": 6.412, "b": 7.018, "c": 8.941}, "sites": [["Na", "2a", 0, 0, 0], ["Au", "4h", 0.5, 0.2852, 0], ["P", "2d", 0, 0.5, 0], ["Se", "8k", 0.1908, 0.3197, 0.8442]], "relaxed_in": "r²SCAN+rVV10", "before_relaxation": {"source": "a calculated one from the Alexandria database", "space_group": "I222", "cell": {"a": 6.485, "b": 7.287, "c": 9.415}, "sites": [["Na", "2a", 0, 0, 0], ["Au", "4h", 0.5, 0.2925, 0], ["P", "2d", 0, 0.5, 0], ["Se", "8k", 0.1893, 0.3217, 0.8517]]}}, "notes_on_the_results": {"notes": ["Through its 4 Se, Na shares edges with 2 P, and corners with 8 Au. Through its 4 Se, Au shares corners with 4 Na, 4 Au (Au–Se–Au 142°) and 4 P. Through its 4 Se, P shares edges with 2 Na, and corners with 8 Au.", "The strongest bonds, judged by their lengths, form layers, and the shortest contact between those is Au–Se at 3.39 Å.", "No moments survive from a start with parallel spins.", "The band gap is direct, at the zone-boundary point k = (0, 0, 1). Here k is in the reciprocal axes of the conventional cell."]}, "run_times": {"relaxation_and_ground_state": ["The learned potential PET-MAD, first guess at the structure, which DFT may not use (8 atoms): 10 s on 4 vCPUs (AMD EPYC).", "Our DFT code, r²SCAN+rVV10 single point, 2 runs (8 atoms): 10 s (3×3×3 k-mesh) and 17 s (48 k-points, spin-polarised) on 4 vCPUs (Intel Xeon).", "Our DFT code, r²SCAN+rVV10 relaxation (8 atoms, 48 k-points, 9 steps): 32 s on 4 vCPUs (Intel Xeon).", "Our DFT code, r²SCAN+rVV10 relaxation (8 atoms, 192 k-points, 6 steps): 18 s on 16 vCPUs (Intel Xeon).", "Our DFT code, r²SCAN+rVV10 single point with band energies, 2 runs (8 atoms, 48 k-points): 17 s (bands at 4 k-points) and 33 s (bands at 70 k-points) on 4 vCPUs (Intel Xeon).", "Our DFT code, r²SCAN+rVV10+SOC single point with band energies (8 atoms, 3×3×3 k-mesh, bands at 8 k-points): 34 s on 4 vCPUs (Intel Xeon).", "Together these used 15 vCPU-minutes."]}}